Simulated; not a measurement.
{"formula": "Zr2CuBi3", "space_group": "P-4m2", "property": "band gap", "method": {"name": "HSE06, without phonons or spin–orbit coupling", "program": "dft", "known_error": "In our tests HSE06 closed several narrow gaps, of up to 0.3 eV, and an optical one of 0.75 eV. A zero can also be false where the real crystal has a lower symmetry."}, "values": {"band_gap_eV": 0.0, "band_gap_with_spin_orbit_eV": null}, "structure": {"cell": {"a": 4.039, "c": 8.808}, "sites": [["Zr", "2g", 0, 0.5, 0.2616], ["Cu", "1a", 0, 0, 0], ["Bi", "1b", 0.5, 0.5, 0], ["Bi", "2g", 0, 0.5, 0.6269]], "relaxed_in": "r²SCAN", "starting_structure": "a calculated one from the Alexandria database"}, "ground_state": {"method": "r²SCAN", "program": "dft", "energy_above_hull_meV_per_atom": 96, "band_gap_eV": 0.0, "band_gap_with_spin_orbit_eV": 0.0, "magnetic_order": "none"}, "notes_on_the_results": {"notes": ["HSE06 with spin–orbit coupling wasn't run, since so plain a metal would have no gap with it either."]}, "run_times": {"this_property": ["HSE06 single point with band energies (6 atoms, 147 k-points, bands at 10 k-points): 44 s on 16 vCPUs (Intel Xeon)."]}}